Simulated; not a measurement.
{"formula": "CrTa2O5N", "space_group": "P1", "property": "effective masses", "method": {"name": "r²SCAN+U without spin–orbit coupling or phonons, as the bare bands' conductivity masses, averaged over each edge's carriers at 300 K", "program": "The DFT code and BoltzTraP2 26.3.1"}, "notes": ["A carrier's mass is the harmonic mean over directions.", "The distance to the next band is the least at one k-point, among the states within 0.1 eV of the edge.", "The moments are held in their order, which a real crystal may have lost at 300 K. Another order, even of nearly the same energy, can halve or double a heavy mass.", "Values are capped at 50 mₑ. A heavier mass is only rough, and the interpolation's noise can make it far too light.", "These masses can depend strongly on the U, and with the same U two codes differed by a quarter in one of our tests. Real carriers in such a crystal may hop as small polarons, which are left out.", "The remaining notes are on the crystal's structure and ground state.", "In our tests on oxides, the gap in r²SCAN with a U missed measured ones by 0.5 eV on average, and was about as often too wide as too narrow.", "r²SCAN+U can choose the wrong magnetic order, or give one to a crystal that really has none."], "caution": "Some of these results are doubtful; see the notes after them.", "values": {"electron_mass_mₑ": 1.3, "electron_masses_by_direction_mₑ": {"at 9° from [1−10]": 0.89, "at 10° from the normal to the ab plane": 1.2, "at 4° from [110]": 2.9}, "electron_density_of_states_mass_mₑ": 1.4, "effective_density_of_conduction_states_at_300_K_per_cm3": 4e+19, "distance_to_the_next_conduction_band_of_its_spin_eV": 0.11, "hole_mass_mₑ": 8.1, "hole_masses_by_direction_mₑ": {"at 6° from the normal to the bc plane": 3.4, "at 11° from [011]": 18, "at 26° from [01−1]": "over 50"}, "hole_density_of_states_mass_mₑ": 7.0, "effective_density_of_valence_states_at_300_K_per_cm3": 4.6e+20, "distance_to_the_next_valence_band_of_its_spin_eV": 0.31}, "structure": {"cell": {"a": 4.701, "b": 4.701, "c": 9.16, "alpha": 89.79, "beta": 89.93, "gamma": 89.72}, "sites": [["Cr", "1a", 0, 0, 0], ["Cr", "1a", 0.4988, 0.5019, 0.499], ["Ta", "1a", 0.0003, 0.99, 0.337], ["Ta", "1a", 0.0157, 0.0013, 0.6788], ["Ta", "1a", 0.504, 0.4741, 0.8358], ["Ta", "1a", 0.5088, 0.4871, 0.1606], ["O", "1a", 0.1923, 0.1965, 0.4982], ["O", "1a", 0.1949, 0.1954, 0.172], ["O", "1a", 0.2998, 0.6983, 0.335], ["O", "1a", 0.3068, 0.7001, 0.6635], ["O", "1a", 0.3089, 0.6955, 0.0016], ["O", "1a", 0.6945, 0.3039, 0.3333], ["O", "1a", 0.6986, 0.3063, 0.6637], ["O", "1a", 0.7991, 0.8036, 0.4955], ["O", "1a", 0.802, 0.8029, 0.1735], ["O", "1a", 0.8043, 0.8049, 0.8299], ["N", "1a", 0.1966, 0.198, 0.833], ["N", "1a", 0.6996, 0.3025, 0.0027]], "relaxed_in": "r²SCAN+U (U = 1 eV on Cr)", "starting_structure": "a calculated one from the Alexandria database"}, "ground_state": {"method": "r²SCAN+U", "program": "dft", "energy_above_hull_meV_per_atom": 45, "magnetic_order": "antiferromagnetic"}, "notes_on_the_results": {"notes": ["Holes: 3.37 mₑ at 6° from the normal to the bc plane, 18.5 at 11° from [011] and 57 at 26° from [01−1], with a harmonic mean of 8.14. Their density-of-states mass, with all bands and valleys, is 6.96 mₑ. At the edge's own wavevector, the next band of its spin lies 0.49 eV lower. Among the states within 0.1 eV of the edge, that vertical distance falls to about 0.31 eV.", "The magnetic cell is twice as large as the crystal's primitive cell. That folds the bands, so the next band can be the same one, brought from another wavevector."], "on_the_method": {"known_error": "We have no test on magnets or on bands as narrow as its holes', whose masses depend strongly on the functional and the U, and whose real carriers often hop as small polarons."}}, "run_times": {"this_property": ["r²SCAN+U single point with band energies, 5 runs (36 atoms, 96 k-points, spin-polarised): from 99 s (bands at 74 k-points) to 5.4 min (bands at 320 k-points) on 16 vCPUs (AMD EPYC), summing to 21 min.", "BoltzTraP2, band interpolation and Boltzmann transport (36 atoms, 12 bands, 595 irreducible k-points): 11 s on 4 vCPUs (AMD EPYC).", "Together these used 5.7 vCPU-hours."]}}